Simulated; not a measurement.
{"series": "The residual resistivity of aluminides with Zn on sites of Al, about 25 for each 100 of all the crystal's sites", "what_changes": "the host", "about": "These values are gathered from the members' own records, and the series may have further members that aren't given here. A pair of members is compared in the methods that have both. The methods disagree on it if two put it in opposite orders, each by more than any stated margin, and it's otherwise too close to tell if one is within that margin. Signs are counted likewise. A percentage is null where the mean size is within the margin. Agreement between methods doesn't show that they're right.", "quantities": [{"quantity": "the residual resistivity, in µΩ·cm", "methods_and_checks": ["The Kubo–Greenwood formula on plane-wave DFT in VASP, with our own extrapolation from an added scattering rate η to none, in three random supercells of about 200 sites, with their atoms at rest after relaxations by a learned potential and then PBEsol. The cells' scatter leaves a value unsure by several per cent or more, in all the methods alike, so close members' order is unsure. We didn't calculate whether a crystal would hold so much disorder. We compared about 680 of our results with about 3 defects for each 100 sites, in PBEsol, with the dilute limit by another method and program, which they needn't match exactly. In hosts with ample carriers, about 530 defects with no spin gave a median of 0.99 times that limit, with four fifths between 0.78 and 1.22 times, and all between 0.3 and 2.5. Another 70 weak scatterers, whose limit is under 5 µΩ·cm, gave 0.8 to 2.3 times, and 34 that were run with spin 0.2 to 1.9. In semimetals and other hosts with few carriers, 46 gave 0.1 to 3.3 times. That leaves out the cases that we call unresolved and ten whose guests lay in another place, and no larger amount was compared. The functionals share these errors, so their spread is no bound on them. This method narrowly passed its lab check on crystals. r²SCAN (or PBEsol, for three with moments) was off by a factor of 1.32 on average, where our limit for passing is 1.35, against the measured residual resistivities of 21 crystals with 2 to 26% of vacancies or solutes. It gave 0.6 to 1.3 times the measured value, but 3.5 times for one nitride whose perfect crystal is unstable. It put in the right order all ten pairs that differ only in amount, and whose measured values differ by over 20%. None had interstitials or exchanged atoms, and none was of NiAl, TiN, Ru, Mo, Rh or Ir."], "members": [{"member": "CuAl2 (θ phase), with 24.8 for each 100 of all its sites, which is 37% of its Al sites", "r²SCAN": 10.7, "PBEsol": 9.5, "LDA": 9.1}, {"member": "NiAl (CsCl type), with 25.0 for each 100 of all its sites, which is 50% of its Al sites", "r²SCAN": 5.6, "PBEsol": 5.4, "LDA": 5.3}], "agreement": {"margin": 2.0, "all methods": {"on_each_member's_sign": {"agree": 2, "disagree": 0}, "on_each_pair's_order": {"agree": 1, "disagree": 0}}, "PBEsol against r²SCAN": {"on_each_member's_sign": {"agree": 2, "disagree": 0}, "on_each_pair's_order": {"agree": 1, "disagree": 0}, "mean_difference": -0.7, "mean_absolute_difference_as_percent_of_the_mean_size": 8.6, "mean_absolute_difference_in_changes_between_members_as_percent_of_their_mean_size": 19.6}, "LDA against r²SCAN": {"on_each_member's_sign": {"agree": 2, "disagree": 0}, "on_each_pair's_order": {"agree": 1, "disagree": 0}, "mean_difference": -0.95, "mean_absolute_difference_as_percent_of_the_mean_size": 11.7, "mean_absolute_difference_in_changes_between_members_as_percent_of_their_mean_size": 25.5}}}]}